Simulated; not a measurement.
{"formula": "Nb4NiGe", "space_group": "P4/mcc", "property": "relaxed structure and formation energy", "method": {"name": "r²SCAN", "program": "dft", "known_error": "On alloys and other crystals with few anions or none in our tests, it missed measured formation enthalpies by 0.05 eV per atom and volumes by 1.5% on average. Its competing phases and elements may have used any of our builds. Put on one zero, their energies agreed within 0.13 meV per atom in nine of ten, but about one magnetic run in fifty ended in another state."}, "notes": ["A learned potential took the relaxation's first steps, and DFT finished it. No distortion of lower symmetry was looked for, except any that an order of spins or orbitals brings, so the crystal may be unstable against one.", "The hull is built from a list of measured and predicted phases of these elements, in the same method. Most of those were relaxed by a learned potential and then loosely by DFT, which in a few left the potential's cell as it was.", "In our tests the cohesive energies of 22 transition metals missed by 0.4 eV per atom on average, and a compound carries its elements' errors in proportion.", "The states at the Fermi level are averaged over about 0.1 eV.", "The formation energy is relative to bcc Nb, ferromagnetic fcc Ni and diamond Ge.", "Our list of phases has no other structure of this formula, so none was compared."], "values": {"formation_energy_eV_per_atom": -0.302, "energy_above_hull_meV_per_atom": 38, "cohesive_energy_eV_per_atom": 6.01, "band_gap_eV": 0.0, "states_at_fermi_level_per_eV_per_atom": 0.89, "unenhanced_sommerfeld_coefficient_mJ_per_K2_per_mol_of_atoms": 2.11, "density_g_per_cm3": 8.52, "volume_Å3_per_atom": 16.33, "magnetic_order": "none", "dimensions_of_bonding": 3, "is_polar": false, "nearest_neighbours_Å": {"Ge–Ge": 2.5, "Ni–Ni": 2.5, "Nb–Ni": 2.61}, "neighbours": {"Nb": "2 Ni at 2.61 Å, 2 Ge at 2.73 Å and 11 Nb at 2.79 to 3.44 Å", "Ni": "2 Ni at 2.50 Å and 8 Nb at 2.61 Å", "Ge": "2 Ge at 2.50 Å and 8 Nb at 2.73 Å"}, "lowest_mixture_of_other_formulas": [{"formula": "Nb2Ge", "space_group": "Pnma", "share_of_atoms": 0.5, "formation_energy_eV_per_atom": -0.511, "structure_is_from": "Alexandria"}, {"formula": "Nb2Ni", "space_group": "I4/mcm", "share_of_atoms": 0.5, "formation_energy_eV_per_atom": -0.169, "structure_is_by_analogy": true}], "energy_above_that_mixture_meV_per_atom": 38}, "structure": {"cell": {"a": 6.256, "c": 5.007}, "sites": [["Nb", "8m", 0.1486, 0.3339, 0], ["Ni", "2a", 0, 0, 0.25], ["Ge", "2c", 0.5, 0.5, 0.25]], "relaxed_in": "r²SCAN", "before_relaxation": {"source": "a calculated one, made by putting other elements into a structure from the Materials Project or the Crystallography Open Database and relaxing it with the learned potential PET-OMat", "space_group": "P4/mcc", "cell": {"a": 6.244, "c": 5.122}, "sites": [["Nb", "8m", 0.1487, 0.3352, 0], ["Ni", "2a", 0, 0, 0.25], ["Ge", "2c", 0.5, 0.5, 0.25]]}}, "notes_on_the_results": {"notes": ["The relaxed crystal is itself among the listed phases, one built by analogy.", "No lower state came from starting with parallel or opposed spins."]}, "run_times": {"relaxation_and_ground_state": ["r²SCAN single point, 19 runs: from 7 s (12 atoms, 160 k-points, light settings) to 2.2 min (24 atoms, 96 k-points, spin-polarised, light settings) on 4 vCPUs, summing to 11 min.", "r²SCAN relaxation (12 atoms, 180 k-points, 6 steps): 82 s on 4 vCPUs (AMD EPYC 7R43).", "r²SCAN single point with band energies (12 atoms, 250 k-points, bands at 115 k-points): 26 s on 4 vCPUs (AMD EPYC).", "Together these used 50 vCPU-minutes."]}}